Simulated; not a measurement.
{"material": "amorphous SiO₂/largely crystalline HfO₂ with an oxide layer of 50% In and 50% Sr", "family": "dipole layers between amorphous silica and largely crystalline hafnia", "design": {"dopant": "Sr", "codopant": "In", "share": 50}, "added_cations_1e14_per_cm2": {"In": 3.63, "Sr": 3.63}, "method": "Learned potentials made this structure. NEP89 quenched the two films, and PET-MAD relaxed them, and then, with every mass set to 25 u, melted the middle of the stack at 5000 K, held it at 3200 K for 4.5 ps, cooled it to 1400 K in 9 ps and then to 100 K, and relaxed it. r²SCAN at 500 eV (PAW, Γ point, dipole correction) then relaxed it for up to 12 steps, towards 0.12 eV/Å. Atoms tagged 0 stayed where the potentials put them, and those tagged 2 moved as one body. The undoped stacks' and crystalline oxides' values were calculated beforehand in the DFT code, with the same PAW files. A threshold shift is the vacuum step of a blank, which is the same stack with a layer of HfO₂, less this stack's.", "check_against_measurements": "This method missed its check: for six elements, differences between mean shifts were 0.32 V off, where 0.25 was allowed and predicting no change gives 0.44. That supports a large change's direction, and not its size. The other quantities are unchecked. No measured shift was compared for In. Measured with Sr alone, in other stacks: the most negative of five caps of unknown dose (Kirsch et al., Applied Physics Letters, 2008), whose shifts were 0.25 to 0.6 V in size (Sivasubramani et al., VLSI Symposium 2007).", "limits": "There is no silicon channel, gate metal or fixed charge, and the layer was put at the interface by hand. The potentials have no explicit long-range electrostatics. PET-MAD's energies favour large dipoles more than r²SCAN's do, so it probably exaggerates differences between layers. The slab's free faces can set its gap. The melt's height is fixed by an assumed volume for each oxide, which the added thickness mostly repeats.", "note": "This is one small glass. Its step scatters from glass to glass by 0.6 to 1.2 V, depending on the layer, so only the mean of many is a prediction. A state's shares are as the DFT code divides it among the atoms, and another division would give other shares.", "zero_of_the_shifts": "The blank only adds HfO₂ to HfO₂, which should shift nothing, yet its vacuum step lies 0.26 ± 0.05 V from that of the stack with no layer, for an unknown cause. So the zero of these shifts is unsure by about that much, and those from the blank were mostly more negative than the measured ones.", "threshold_shift_of_all_cells_V": {"mean": -0.814, "standard_error": 0.07, "cells": 127, "mean_from_the_stack_with_no_layer": -0.549}, "r2SCAN": {"vacuum_step_hafnia_less_silica_eV": -0.303, "slab_gap_eV": 3.158, "highest_filled_state_shares": {"O": 0.94, "Si": 0.01, "Hf": 0.04, "Sr": 0.01, "In": 0.0}, "lowest_empty_state_shares": {"O": 0.56, "Si": 0.05, "Hf": 0.02, "Sr": 0.03, "In": 0.35}, "threshold_shift_V": -1.377, "largest_force_left_eV_per_angstrom": 0.066, "dopants": {"In": {"effective_coordination_number": 4.37, "oxygen_bond_angstrom": 2.094, "share_of_its_oxygens_on_Si": 0.71, "share_of_its_oxygens_on_Hf": 0.36}, "Sr": {"effective_coordination_number": 5.15, "oxygen_bond_angstrom": 2.534, "share_of_its_oxygens_on_Si": 0.41, "share_of_its_oxygens_on_Hf": 0.59}}, "Si_O_Si_bridges": 42, "oxygens_on_one_Si": 12, "O_O_bonds": 0}, "structure_from_the_learned_potentials": {"cell_angstrom": [10.5, 10.5, 29.0], "elements": "O O Si O O Si O Si Si O O O Si O O O O O O O O O O Si O O O O O Si Si O Si Si O O O O Si O O O O Si Si O Si Si Si O O Si Si O Si O O O Si O O O Si O Si O O Si O O O Si O O Hf O O O Hf O Hf O O O O O O Hf O O Hf O O O O O Hf O Hf O Hf O Hf O Hf Hf O Hf Hf Hf O Hf O O Hf O O Hf O Hf O Hf O O O O O O O O Hf Hf O Hf O O O O Hf O Hf O O O Sr O O Sr O O O In O In O In Sr O O Sr In O", "tags": "101110010000011110111100011001100101111000100010100000101101001000011010121221211211122112111121122211222212222121212122112212211112111222211212111111111111111111", "positions_angstrom": [[6.755, 7.439, 11.378], [4.267, 9.809, 8.717], [3.687, 0.599, 11.795], [10.045, 4.993, 13.365], [10.022, 2.348, 13.155], [1.011, 0.326, 6.669], [6.202, 9.382, 6.796], [6.73, 0.169, 11.712], [4.406, 6.244, 7.138], [1.91, 1.123, 5.568], [3.037, 5.492, 7.529], [6.726, 3.792, 5.108], [10.164, 8.204, 6.557], [1.024, 6.262, 9.989], [7.159, 0.284, 13.26], [3.899, 1.825, 12.747], [8.643, 3.7, 11.378], [7.624, 4.59, 7.527], [2.211, 8.913, 10.172], [2.638, 10.032, 12.532], [2.942, 5.602, 14.131], [3.007, 0.863, 10.31], [8.337, 10.475, 7.787], [10.288, 6.881, 9.098], [7.386, 8.302, 8.835], [2.075, 3.954, 9.283], [7.794, 9.708, 10.936], [5.408, 3.419, 7.39], [9.9, 5.67, 8.092], [2.079, 8.648, 11.784], [6.452, 7.072, 12.951], [10.489, 1.35, 7.375], [3.357, 1.663, 6.095], [1.712, 4.876, 10.542], [8.288, 2.269, 6.455], [0.729, 3.903, 11.343], [3.035, 5.174, 11.479], [0.746, 7.428, 15.007], [7.792, 8.174, 10.376], [9.252, 4.658, 5.605], [2.946, 2.609, 7.376], [0.332, 9.541, 5.944], [3.235, 7.638, 12.326], [2.288, 4.052, 7.704], [7.985, 3.82, 6.136], [8.599, 2.178, 9.091], [7.809, 2.821, 10.328], [4.647, 9.438, 7.176], [2.782, 10.13, 9.266], [0.233, 6.815, 5.922], [1.908, 10.267, 7.894], [6.268, 4.406, 8.38], [8.918, 1.454, 7.693], [4.84, 5.424, 5.772], [3.512, 6.125, 12.746], [10.433, 8.205, 8.171], [0.64, 8.143, 12.129], [6.572, 3.818, 9.847], [7.622, 9.087, 7.45], [9.171, 7.274, 10.286], [4.16, 0.255, 6.322], [5.475, 5.844, 8.347], [10.0, 3.761, 12.368], [4.175, 7.852, 6.928], [10.364, 5.351, 6.56], [8.543, 8.26, 6.397], [1.026, 4.237, 6.703], [10.271, 8.715, 15.339], [5.178, 5.99, 12.834], [4.233, 2.712, 5.178], [6.961, 1.712, 11.159], [5.255, 3.833, 5.794], [0.111, 5.99, 18.138], [6.619, 0.774, 23.831], [6.965, 2.506, 19.893], [6.622, 4.274, 23.841], [1.368, 0.772, 23.832], [5.561, 9.467, 18.22], [2.663, 9.514, 23.463], [0.356, 9.09, 18.156], [6.778, 6.089, 19.744], [9.389, 2.522, 22.072], [5.455, 0.761, 20.223], [3.026, 9.926, 18.588], [2.769, 5.635, 17.751], [9.06, 7.774, 23.884], [6.667, 6.02, 21.879], [4.247, 4.265, 18.418], [2.729, 7.626, 19.679], [6.664, 9.524, 21.874], [1.525, 5.969, 19.628], [3.125, 2.33, 18.517], [9.325, 8.904, 13.959], [5.492, 7.788, 20.216], [6.668, 2.53, 21.877], [8.178, 9.376, 18.222], [9.362, 4.355, 18.386], [1.416, 6.018, 21.879], [2.666, 2.518, 23.465], [6.62, 7.775, 23.833], [6.962, 9.538, 19.739], [8.032, 4.228, 19.886], [7.915, 9.52, 23.458], [4.136, 9.516, 22.072], [0.002, 0.772, 22.358], [7.916, 2.52, 23.462], [7.746, 6.351, 13.57], [7.916, 6.021, 23.465], [2.664, 6.016, 23.467], [0.001, 7.771, 22.358], [3.809, 7.768, 23.89], [4.469, 0.775, 18.359], [3.814, 4.266, 23.891], [5.071, 4.069, 16.479], [5.25, 7.768, 22.362], [0.209, 7.673, 20.241], [4.138, 6.018, 22.079], [6.276, 2.478, 16.299], [1.367, 7.768, 23.834], [0.005, 4.271, 22.362], [8.043, 0.916, 19.735], [1.459, 9.354, 19.72], [9.06, 0.768, 23.883], [9.387, 9.522, 22.066], [5.459, 4.339, 20.159], [3.808, 0.763, 23.885], [1.418, 2.528, 21.878], [0.206, 2.842, 18.134], [0.187, 4.319, 20.211], [2.735, 4.365, 19.904], [4.234, 7.928, 18.371], [5.255, 4.27, 22.366], [0.531, 10.081, 15.653], [1.464, 2.679, 19.682], [8.059, 6.069, 18.06], [4.14, 2.52, 22.078], [1.414, 9.519, 21.876], [9.064, 4.269, 23.885], [5.25, 0.768, 22.36], [7.8, 0.763, 15.825], [9.328, 7.765, 18.447], [1.371, 4.271, 23.84], [5.738, 2.492, 18.332], [9.388, 6.021, 22.075], [9.633, 0.681, 17.628], [8.031, 3.37, 17.137], [9.018, 8.121, 16.261], [2.945, 10.152, 15.186], [8.016, 7.71, 20.06], [5.158, 10.336, 11.524], [6.038, 8.219, 14.039], [9.831, 6.974, 13.165], [6.83, 3.148, 14.451], [8.373, 1.795, 14.096], [3.592, 8.076, 16.454], [2.391, 6.48, 15.895], [6.904, 5.689, 15.967], [5.359, 6.161, 18.22], [0.718, 0.776, 20.102], [5.43, 3.506, 12.523], [7.498, 9.375, 14.947], [4.829, 1.002, 16.372]]}, "structure_after_r2SCAN": {"cell_angstrom": [10.5, 10.5, 29.0], "elements": "O O Si O O Si O Si Si O O O Si O O O O O O O O O O Si O O O O O Si Si O Si Si O O O O Si O O O O Si Si O Si Si Si O O Si Si O Si O O O Si O O O Si O Si O O Si O O O Si O O Hf O O O Hf O Hf O O O O O O Hf O O Hf O O O O O Hf O Hf O Hf O Hf O Hf Hf O Hf Hf Hf O Hf O O Hf O O Hf O Hf O Hf O O O O O O O O Hf Hf O Hf O O O O Hf O Hf O O O Sr O O Sr O O O In O In O In Sr O O Sr In O", "tags": "101110010000011110111100011001100101111000100010100000101101001000011010121221211211122112111121122211222212222121212122112212211112111222211212111111111111111111", "positions_angstrom": [[6.721, 7.441, 11.334], [4.267, 9.809, 8.717], [3.644, 0.58, 11.774], [10.05, 5.016, 13.332], [9.849, 2.371, 13.188], [1.011, 0.326, 6.669], [6.202, 9.382, 6.796], [6.69, 0.195, 11.676], [4.406, 6.244, 7.138], [1.91, 1.123, 5.568], [3.037, 5.492, 7.529], [6.726, 3.792, 5.108], [10.164, 8.204, 6.557], [1.001, 6.225, 9.991], [7.06, 0.34, 13.223], [3.798, 1.8, 12.739], [8.648, 3.747, 11.324], [7.624, 4.59, 7.527], [2.122, 8.929, 10.109], [2.604, 9.99, 12.477], [2.791, 5.796, 14.013], [2.979, 0.872, 10.285], [8.337, 10.475, 7.787], [10.288, 6.881, 9.098], [7.386, 8.302, 8.835], [2.048, 3.929, 9.273], [7.761, 9.726, 10.921], [5.408, 3.419, 7.39], [9.9, 5.67, 8.092], [2.073, 8.612, 11.714], [6.402, 7.043, 12.896], [10.489, 1.35, 7.375], [3.357, 1.663, 6.095], [1.673, 4.829, 10.548], [8.288, 2.269, 6.455], [0.723, 3.836, 11.364], [3.027, 5.12, 11.44], [0.46, 7.52, 14.978], [7.782, 8.19, 10.377], [9.252, 4.658, 5.605], [2.946, 2.609, 7.376], [0.332, 9.541, 5.944], [3.331, 7.639, 12.044], [2.288, 4.052, 7.704], [7.985, 3.82, 6.136], [8.599, 2.178, 9.091], [7.811, 2.835, 10.322], [4.647, 9.438, 7.176], [2.772, 10.132, 9.257], [0.233, 6.815, 5.922], [1.908, 10.267, 7.894], [6.268, 4.406, 8.38], [8.918, 1.454, 7.693], [4.84, 5.424, 5.772], [3.481, 6.172, 12.648], [10.433, 8.205, 8.171], [0.697, 8.04, 12.174], [6.563, 3.827, 9.841], [7.622, 9.087, 7.45], [9.171, 7.298, 10.28], [4.16, 0.255, 6.322], [5.475, 5.844, 8.347], [9.963, 3.761, 12.375], [4.175, 7.852, 6.928], [10.364, 5.351, 6.56], [8.543, 8.26, 6.397], [1.026, 4.237, 6.703], [9.994, 8.829, 15.22], [5.129, 5.96, 12.787], [4.233, 2.712, 5.178], [6.938, 1.729, 11.111], [5.255, 3.833, 5.794], [-0.299, 6.103, 17.971], [6.165, 0.884, 23.663], [6.546, 2.616, 19.745], [6.168, 4.383, 23.673], [0.914, 0.882, 23.664], [5.191, 9.6, 18.062], [2.21, 9.624, 23.295], [-0.009, 9.18, 17.983], [6.354, 6.195, 19.577], [8.935, 2.632, 21.904], [5.035, 0.89, 20.058], [2.656, 10.022, 18.457], [2.326, 5.636, 17.593], [8.607, 7.884, 23.716], [6.213, 6.13, 21.712], [3.821, 4.337, 18.269], [2.302, 7.706, 19.487], [6.21, 9.633, 21.706], [1.104, 6.056, 19.476], [2.718, 2.425, 18.373], [9.105, 8.926, 13.802], [5.061, 7.907, 20.048], [6.214, 2.64, 21.71], [7.804, 9.494, 18.091], [8.95, 4.478, 18.19], [0.962, 6.128, 21.712], [2.212, 2.627, 23.297], [6.166, 7.885, 23.665], [6.567, 9.659, 19.592], [7.602, 4.335, 19.68], [7.461, 9.63, 23.29], [3.682, 9.626, 21.904], [-0.452, 0.881, 22.19], [7.462, 2.63, 23.294], [7.677, 6.297, 13.504], [7.462, 6.13, 23.297], [2.211, 6.125, 23.299], [-0.453, 7.88, 22.191], [3.355, 7.878, 23.722], [4.08, 0.89, 18.202], [3.36, 4.376, 23.724], [4.648, 4.156, 16.301], [4.796, 7.878, 22.194], [-0.221, 7.789, 20.071], [3.684, 6.128, 21.911], [5.871, 2.584, 16.118], [0.914, 7.877, 23.667], [-0.449, 4.381, 22.194], [7.634, 1.036, 19.596], [1.061, 9.452, 19.557], [8.606, 0.878, 23.715], [8.933, 9.632, 21.898], [5.033, 4.43, 19.994], [3.354, 0.872, 23.717], [0.964, 2.637, 21.71], [-0.197, 2.971, 17.954], [-0.25, 4.426, 20.035], [2.317, 4.461, 19.77], [3.856, 8.075, 18.252], [4.801, 4.38, 22.198], [0.2, 10.228, 15.502], [1.037, 2.789, 19.515], [7.641, 6.211, 17.893], [3.687, 2.63, 21.91], [0.96, 9.628, 21.708], [8.61, 4.379, 23.718], [4.796, 0.878, 22.192], [7.458, 0.88, 15.769], [8.933, 7.87, 18.321], [0.917, 4.38, 23.672], [5.358, 2.595, 18.147], [8.934, 6.13, 21.908], [9.288, 0.778, 17.521], [7.632, 3.546, 16.894], [8.712, 8.284, 16.131], [2.613, 10.28, 15.09], [7.586, 7.814, 19.914], [5.121, 10.358, 11.46], [5.937, 8.162, 13.984], [9.724, 6.985, 13.157], [6.504, 3.213, 14.272], [8.143, 1.949, 14.118], [3.278, 8.169, 16.313], [2.106, 6.552, 15.782], [6.437, 5.809, 15.834], [4.927, 6.26, 18.065], [0.305, 0.88, 19.897], [5.239, 3.522, 12.282], [7.281, 9.459, 14.889], [4.431, 1.105, 16.211]]}, "run_times": ["melt and quench of 2 cells with the learned potential PET-MAD, 64 runs (162 atoms): 3,182 to 5,678 s each on 4 vCPUs (AMD EPYC, Intel Xeon).", "r²SCAN relaxation, 128 runs (162 atoms): 132 to 921 s each on 16 vCPUs (AMD EPYC, Intel Xeon).", "HSE06 single point, 4 runs (162 atoms): 503 to 770 s each on 16 vCPUs (AMD EPYC)."]}